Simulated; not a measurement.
{"formula": "BiMnAlO5", "space_group": "Pbam", "property": "band gap", "method": {"name": "HSE06, without phonons or spin–orbit coupling, but for the values that name the coupling", "program": "dft", "known_error": "In our tests on 44 magnetic insulators of 3d metals, HSE06 missed the measured gap, mostly an edge of absorption, by 0.7 eV on average, and was usually too wide."}, "notes": ["Whether the gap is direct is judged in the zone of the magnetic cell, which is twice as large as the crystal's primitive cell and folds its bands.", "That is with the moments along c, and is only an estimate, since a magnet's band edges may be other states in the two methods.", "The remaining notes are on the crystal's structure and ground state.", "r²SCAN+U can choose the wrong magnetic order, or give one to a crystal that really has none."], "values": {"band_gap_eV": 2.14, "gap_type": "indirect", "least_direct_gap_eV": 2.19, "band_gap_with_spin_orbit_eV": 2.11, "sizes_of_the_largest_moments_within_atomic_spheres_μB": {"Mn": 2.6}}, "structure": {"cell": {"a": 7.405, "b": 8.473, "c": 5.67}, "sites": [["Bi", "4g", 0.1413, 0.3341, 0], ["Mn", "4e", 0, 0, 0.2583], ["Al", "4h", 0.1103, 0.6418, 0.5], ["O", "4f", 0, 0.5, 0.2891], ["O", "4g", 0.1551, 0.0523, 0], ["O", "4h", 0.1583, 0.0703, 0.5], ["O", "8i", 0.1034, 0.7938, 0.2604]], "relaxed_in": "r²SCAN+U (U = 1.7 eV on Mn)", "starting_structure": "a calculated one from the Materials Project"}, "ground_state": {"method": "r²SCAN+U", "program": "dft", "energy_above_hull_meV_per_atom": 15, "band_gap_eV": 1.24, "band_gap_with_spin_orbit_eV": 1.21, "magnetic_order": "antiferromagnetic"}, "notes_on_the_results": {"notes": ["The gap with spin–orbit coupling is HSE06's, less the 0.03 eV that the coupling takes from the gap in r²SCAN+U on this structure."]}, "run_times": {"this_property": ["HSE06 single point with band energies (64 atoms, 12 k-points, bands at 8 k-points, spin-polarised): 63 s on 32 vCPUs (AMD EPYC)."]}}